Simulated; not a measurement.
{"series": "H in the O vacancy + H on a nearby anion → the vacancy + H₂, in a cell of charge +2, at the vacancy that O101 leaves in a stack of amorphous Al₂O₃ on amorphous InGa₃Zn₂O₈, and in stacks made from the same glass, by the channel's share of In among In and Ga", "what_changes": "the channel's share of In among In and Ga, and with it the glass's own bonds and built-in field, as it rearranged when its cations were replaced. So a change between members is partly an accident of this small cell, and needn't have the sign of the mean over a film", "about": "These values are gathered from the members' own records, and the series may have further members that aren't given here. A pair of members is compared in the methods that have both. The methods disagree on it if two put it in opposite orders, each by more than any stated margin, and it's otherwise too close to tell if one is within that margin. Signs are counted likewise. A percentage is null where the mean size is within the margin. Agreement between methods doesn't show that they're right.", "quantities": [{"quantity": "the barrier from the start, in eV", "methods_and_checks": ["Plane-wave PAW DFT, with waves that fade out about a cutoff of 510 eV and end at 561, the one k-point (¼, ¼, ¼) and 0.01 eV of Gaussian smearing. A learned potential proposed each route, and r²SCAN and HSE06 each relaxed its ends and its elastic band, unless a member's note says otherwise. The other hybrids are single points on HSE06's path, and the other functionals on r²SCAN's. Each member has its own lowest route, so the partner atoms can differ, as well as what the series changes. A route has a start and an end. Each is this route's own local minimum, with the reactants or the products side by side, and their lowest form can lie well under it. Against 10 measured activation energies of H₂'s reaction with dangling bonds and of the H's loss, with zero-point terms, HSE06 was 0.35 eV off on average (16% of their size). That missed our marks, but beat predicting no change between like cases. The others' mean misses were: HISS 0.36 eV (17%), r²SCAN 0.39 eV (18%). At the Si and Ge of a channel, its barriers counted from H₂ in the gas were on average 0.33 eV too low (21%), and its energies to free an H atom 0.48 eV too high (18%). Some of the measured barriers count from H₂ dissolved in the oxide, which could move that first error by 0.1 eV (6%) either way. Those are all in Si, SiGe, SiC or SiO₂, and no other material's, passivant's or step's energy was checked."], "members": [{"member": "25%: a vacancy of O, with amorphous InGa₃Zn₂O₈", "note": "In HSE06 and r²SCAN an atom over 5 Å away moves by over 0.4 Å between the ends, so the energies may include a change in the stack itself. The two paths differ in whether Al150–O236 changes, so some of the functionals' spread may come from that.", "HSE06": 1.69, "HISS": 1.83, "r²SCAN": 1.53}, {"member": "50%: a vacancy of O, with amorphous InGaZnO₄", "note": "In HSE06 and r²SCAN an atom over 5 Å away moves by over 0.4 Å between the ends, so the energies may include a change in the stack itself.", "HSE06": 1.15, "HISS": 1.29, "r²SCAN": 1.1}, {"member": "75%: a vacancy of O, with amorphous In₃GaZn₂O₈", "note": "In HSE06 and r²SCAN the program warned that an end may lie above its minimum, which would make the barrier from it too low. In HSE06 and r²SCAN an atom over 5 Å away moves by over 0.4 Å between the ends, so the energies may include a change in the stack itself. In HSE06 and r²SCAN the path dips at least 0.06 eV under its start on that side of the top, so the barrier from that dip is higher.", "HSE06": 0.09, "r²SCAN": 0.02}]}, {"quantity": "the reverse barrier, in eV", "methods_and_checks": ["Plane-wave PAW DFT, with waves that fade out about a cutoff of 510 eV and end at 561, the one k-point (¼, ¼, ¼) and 0.01 eV of Gaussian smearing. A learned potential proposed each route, and r²SCAN and HSE06 each relaxed its ends and its elastic band, unless a member's note says otherwise. The other hybrids are single points on HSE06's path, and the other functionals on r²SCAN's. Each member has its own lowest route, so the partner atoms can differ, as well as what the series changes. A route has a start and an end. Each is this route's own local minimum, with the reactants or the products side by side, and their lowest form can lie well under it. Against 10 measured activation energies of H₂'s reaction with dangling bonds and of the H's loss, with zero-point terms, HSE06 was 0.35 eV off on average (16% of their size). That missed our marks, but beat predicting no change between like cases. The others' mean misses were: HISS 0.36 eV (17%), r²SCAN 0.39 eV (18%). At the Si and Ge of a channel, its barriers counted from H₂ in the gas were on average 0.33 eV too low (21%), and its energies to free an H atom 0.48 eV too high (18%). Some of the measured barriers count from H₂ dissolved in the oxide, which could move that first error by 0.1 eV (6%) either way. Those are all in Si, SiGe, SiC or SiO₂, and no other material's, passivant's or step's energy was checked."], "members": [{"member": "25%: a vacancy of O, with amorphous InGa₃Zn₂O₈", "note": "In HSE06 and r²SCAN an atom over 5 Å away moves by over 0.4 Å between the ends, so the energies may include a change in the stack itself. The two paths differ in whether Al150–O236 changes, so some of the functionals' spread may come from that.", "HSE06": 0.57, "HISS": 0.68, "r²SCAN": 0.55}, {"member": "50%: a vacancy of O, with amorphous InGaZnO₄", "note": "In HSE06 and r²SCAN an atom over 5 Å away moves by over 0.4 Å between the ends, so the energies may include a change in the stack itself.", "HSE06": 0.08, "HISS": 0.14, "r²SCAN": 0.05}, {"member": "75%: a vacancy of O, with amorphous In₃GaZn₂O₈", "note": "In HSE06 and r²SCAN the program warned that an end may lie above its minimum, which would make the barrier from it too low. In HSE06 and r²SCAN an atom over 5 Å away moves by over 0.4 Å between the ends, so the energies may include a change in the stack itself. In HSE06 and r²SCAN the path dips at least 0.06 eV under its start on that side of the top, so the barrier from that dip is higher.", "HSE06": 0.38, "HISS": 0.45, "r²SCAN": 0.39}], "agreement": {"margin": 0.05, "all methods": {"on_each_member's_sign": {"agree": 2, "disagree": 0, "too_close_to_tell": 1}, "on_each_pair's_order": {"agree": 3, "disagree": 0}}, "HISS against HSE06": {"on_each_member's_sign": {"agree": 3, "disagree": 0}, "on_each_pair's_order": {"agree": 3, "disagree": 0}, "mean_difference": 0.08, "mean_absolute_difference_as_percent_of_the_mean_size": 23.3, "mean_absolute_difference_in_changes_between_members_as_percent_of_their_mean_size": 10.2}, "r²SCAN against HSE06": {"on_each_member's_sign": {"agree": 2, "disagree": 0, "too_close_to_tell": 1}, "on_each_pair's_order": {"agree": 3, "disagree": 0}, "mean_difference": -0.0133, "mean_absolute_difference_as_percent_of_the_mean_size": 5.8, "mean_absolute_difference_in_changes_between_members_as_percent_of_their_mean_size": 8.2}}}, {"quantity": "the reaction energy, in eV", "methods_and_checks": ["Plane-wave PAW DFT, with waves that fade out about a cutoff of 510 eV and end at 561, the one k-point (¼, ¼, ¼) and 0.01 eV of Gaussian smearing. A learned potential proposed each route, and r²SCAN and HSE06 each relaxed its ends and its elastic band, unless a member's note says otherwise. The other hybrids are single points on HSE06's path, and the other functionals on r²SCAN's. Each member has its own lowest route, so the partner atoms can differ, as well as what the series changes. A route has a start and an end. Each is this route's own local minimum, with the reactants or the products side by side, and their lowest form can lie well under it. Against 10 measured activation energies of H₂'s reaction with dangling bonds and of the H's loss, with zero-point terms, HSE06 was 0.35 eV off on average (16% of their size). That missed our marks, but beat predicting no change between like cases. The others' mean misses were: HISS 0.36 eV (17%), r²SCAN 0.39 eV (18%). At the Si and Ge of a channel, its barriers counted from H₂ in the gas were on average 0.33 eV too low (21%), and its energies to free an H atom 0.48 eV too high (18%). Some of the measured barriers count from H₂ dissolved in the oxide, which could move that first error by 0.1 eV (6%) either way. Those are all in Si, SiGe, SiC or SiO₂, and no other material's, passivant's or step's energy was checked."], "members": [{"member": "25%: a vacancy of O, with amorphous InGa₃Zn₂O₈", "note": "In HSE06 and r²SCAN an atom over 5 Å away moves by over 0.4 Å between the ends, so the energies may include a change in the stack itself. The two paths differ in whether Al150–O236 changes, so some of the functionals' spread may come from that.", "HSE06": 1.13, "HISS": 1.16, "r²SCAN": 0.98}, {"member": "50%: a vacancy of O, with amorphous InGaZnO₄", "note": "In HSE06 and r²SCAN an atom over 5 Å away moves by over 0.4 Å between the ends, so the energies may include a change in the stack itself.", "HSE06": 1.07, "HISS": 1.15, "r²SCAN": 1.06}, {"member": "75%: a vacancy of O, with amorphous In₃GaZn₂O₈", "note": "In HSE06 and r²SCAN the program warned that an end may lie above its minimum, which would make the barrier from it too low. In HSE06 and r²SCAN an atom over 5 Å away moves by over 0.4 Å between the ends, so the energies may include a change in the stack itself. In HSE06 and r²SCAN the path dips at least 0.06 eV under its start on that side of the top, so the barrier from that dip is higher."}]}]}